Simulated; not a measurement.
{"material": "amorphous Ge₂₆Se₅₆Te₁₈", "nominal_atomic_percent": {"Ge": 26.0, "Se": 56.0, "Te": 18.0}, "how_its_cells_were_made": "A learned potential (a NEP) cooled 6 melts of about 100 atoms (starting temperature 1200 K) at 0.7 K/ps, under 0.3 GPa, and another, PET-MAD, annealed them. VASP, in r²SCAN+rVV10 without spin, then relaxed each glass's atoms and volume at 0 K. The melts were cooled under a load, which was chosen to bring six trial glasses near their measured densities. So fast a quench leaves more disorder than a real glass has, and the composition may really crystallise or unmix.", "cell": "Number 5 of 6. One cell's values scatter about the glass's.", "atoms_in_the_cell": {"Ge": 26, "Se": 56, "Te": 18}, "structure": {"method": "A learned potential's quench, last relaxed in r²SCAN+rVV10 by our DFT code.", "cubic_cell_side_angstrom": 14.666, "positions_angstrom": {"Ge": [[9.31, 8.09, 8.56], [7.82, 8.35, 5.85], [2.97, 4.39, 7.53], [10.15, 2.58, 2.6], [5.46, 4.58, 9.18], [1.35, 10.59, 12.45], [3.73, 7.71, 8.54], [3.19, 11.69, 3.4], [8.69, 7.52, 2.53], [7.99, 1.68, 9.19], [5.29, 13.96, 1.6], [0.93, 4.17, 2.17], [6.86, 5.07, 1.9], [8.0, 13.79, 13.79], [0.74, 13.89, 10.75], [14.27, 11.1, 9.45], [6.79, 12.91, 11.1], [12.46, 4.19, 10.48], [14.44, 4.0, 5.75], [3.68, 8.22, 12.41], [4.21, 2.15, 2.46], [2.39, 5.28, 13.67], [4.39, 9.55, 5.39], [9.21, 0.18, 4.15], [14.6, 3.56, 13.43], [10.85, 7.78, 11.27]], "Se": [[10.58, 7.69, 1.12], [1.5, 1.21, 9.73], [8.52, 7.7, 10.76], [4.5, 6.03, 12.94], [13.65, 3.49, 0.95], [5.24, 3.87, 6.92], [7.79, 1.95, 6.83], [5.87, 6.92, 9.18], [13.93, 9.62, 11.22], [7.47, 13.05, 1.34], [1.8, 12.08, 9.6], [5.42, 11.09, 10.46], [6.66, 7.39, 1.28], [4.77, 1.26, 0.33], [2.35, 8.15, 10.43], [1.57, 2.76, 6.64], [12.99, 8.31, 4.48], [11.29, 3.75, 4.37], [11.09, 0.38, 2.71], [13.05, 13.22, 10.05], [3.72, 12.2, 1.13], [2.49, 9.46, 3.96], [7.1, 3.48, 10.48], [10.19, 3.94, 0.65], [1.98, 8.74, 13.97], [6.04, 14.53, 12.65], [0.28, 5.8, 12.65], [8.13, 9.93, 7.58], [7.93, 1.93, 3.21], [1.65, 13.38, 4.03], [3.91, 9.9, 7.67], [9.35, 8.7, 14.01], [8.98, 6.51, 6.8], [8.48, 5.42, 3.65], [9.74, 0.67, 13.83], [0.34, 5.54, 4.03], [5.23, 11.67, 4.68], [10.24, 1.55, 9.89], [11.14, 3.45, 8.64], [2.38, 6.6, 6.91], [2.23, 2.91, 13.54], [8.5, 12.84, 4.95], [11.63, 8.34, 9.07], [1.88, 2.1, 2.86], [8.64, 12.03, 12.29], [3.2, 4.32, 9.89], [7.17, 14.06, 9.04], [5.04, 0.31, 3.76], [2.13, 5.98, 1.26], [5.69, 7.58, 5.19], [8.92, 9.35, 4.0], [11.27, 9.51, 12.85], [4.9, 4.34, 3.06], [14.26, 5.42, 9.49], [10.05, 1.15, 6.36], [14.2, 10.49, 7.16]], "Te": [[14.01, 9.88, 2.54], [10.77, 11.74, 0.9], [13.16, 2.0, 4.73], [13.09, 14.62, 7.83], [12.51, 12.03, 3.04], [14.52, 11.99, 14.26], [13.07, 5.66, 7.26], [7.8, 3.57, 14.63], [10.85, 13.32, 6.63], [5.79, 9.74, 12.62], [3.91, 0.41, 9.63], [11.78, 13.64, 13.85], [11.37, 5.5, 12.4], [13.16, 2.07, 11.86], [1.77, 12.99, 6.56], [4.38, 13.68, 7.2], [1.21, 14.16, 13.28], [11.87, 9.82, 6.09]]}}, "density": {"method": "The volume that VASP's r²SCAN+rVV10 gave after the learned potential's quench.", "known_error": "It was about 4% under the measured density in 32 chalcogenide glasses and films.", "g_per_cm3": 4.53}, "thermal_conductivity": {"method": "Calculated by the harmonic theory of Allen and Feldman, in r²SCAN+rVV10 without spin, by our plane-wave PAW DFT code. That relaxed the cell's atoms again at its volume, to 0.003 eV/Å, and found its force constants by perturbation theory, at 300 eV and Γ. They were interpolated to 4×4×4 wavevectors, with the long-ranged forces of the Born charges. A mode's diffusivity sums its couplings to the others by the heat flux, and we gave that sum's delta function a Gaussian's standard deviation of 0.36 meV, which is four spacings of the lower half of the modes. The modes have Bose–Einstein statistics, and the structure is frozen at every temperature. Anharmonicity, the long free paths of sound waves, any electrons' heat and a film's interfaces are left out.", "known_error": "It usually reads low, and it failed its check on changes. For about 35 chalcogenide glasses and films at room temperature, it gave a median of about 0.75 of the measured value, and 0.6 to 1.15 for eight in ten. Most bulk selenides read about 0.7, as did Ge₂Sb₂Te₅, the best-measured film, while one laboratory's films and two Te-rich glasses mostly read high. It followed the changes among bulk Ge–Ga–Se glasses, but among like tellurides it did worse than assuming none. Other temperatures are unchecked, and many such glasses soften or crystallise below 600 K.", "cautions": ["Some of these results are doubtful; see the notes after them."], "at_300_k_w_per_m_k": 0.137, "along_x_y_and_z_at_300_k_w_per_m_k": [0.135, 0.116, 0.16], "by_temperature_w_per_m_k": {"100 K": 0.124, "150 K": 0.131, "200 K": 0.134, "250 K": 0.136, "300 K": 0.137, "400 K": 0.138, "500 K": 0.139, "600 K": 0.139}, "notes_on_the_results": {"cautions": ["In this cell, some interpolated modes away from Γ are imaginary, and are left out."]}}, "dielectric_response": {"method": "Perturbation theory in r²SCAN+rVV10 by our DFT code, on one shifted k-point, with the ions' part from the harmonic modes at Γ. One soft mode can dominate that part in a cell.", "known_error": "These weren't checked against measurements, and defect levels in a quenched cell's gap can inflate them. In 99 chalcogenide cells the electronic constant was a median 6% above that of a method in VASP, and the static one 9%.", "electronic_dielectric_constant": 8.27, "static_dielectric_constant": 11.5, "mean_born_charges_e": {"Ge": 2.5, "Se": -1.16, "Te": -0.01}}, "run_times": ["r²SCAN+rVV10 relaxation, perturbation theory with a field and Allen–Feldman sums in our DFT code (100 atoms): 1,400 s on 16 vCPUs (AMD EPYC)."]}